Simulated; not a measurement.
{"formula": "Ba3IrCl2", "space_group": "C2/m", "property": "Bader charges", "method": {"name": "r²SCAN+rVV10, with Bader's analysis of the density", "program": "our DFT code", "known_error": "In our tests on over 100 crystals, our DFT code's and VASP's mean charges of an element differed by 0.01 e in the median, and by about 0.3 e at most, in perchlorates, where our DFT code's match a calculation with all the electrons."}, "notes": ["A Bader charge is not an oxidation state: in a salt it's usually smaller, and in an alloy it also counts how the atoms share the space.", "Our own script averages the atoms' charges, and gives any maximum of the density on a bond between two like atoms of a non-metal or metalloid to those atoms.", "Electrons between the atoms, as in an electride, count as an atom's unless the density has a maximum there.", "The values leave out spin–orbit coupling."], "values": {"mean_charges_e": {"Ba": 1.24, "Ir": -1.94, "Cl": -0.88}, "mean_basin_volumes_Å3": {"Ba": 29.4, "Ir": 40.7, "Cl": 34.4}}, "structure": {"cell": {"a": 7.759, "b": 13.4, "c": 8.033, "beta": 108.7}, "sites": [["Ba", "4i", 0.2824, 0, 0.7772], ["Ba", "8j", 0.2467, 0.3212, 0.7736], ["Ir", "4g", 0, 0.3321, 0], ["Cl", "2a", 0, 0, 0], ["Cl", "2d", 0, 0.5, 0.5], ["Cl", "4h", 0, 0.1575, 0.5]], "relaxed_in": "r²SCAN+rVV10", "starting_structure": "a calculated one from the Alexandria database"}, "ground_state": {"method": "r²SCAN+rVV10", "program": "our DFT code", "energy_above_hull_meV_per_atom": 26, "magnetic_order": "none"}, "run_times": {"this_property": ["Our DFT code, r²SCAN+rVV10 single point with Bader charges (12 atoms, 240 k-points): 19 s on 16 vCPUs (AMD EPYC)."]}}